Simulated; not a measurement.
{"formula": "SnSe", "space_group": "Cmcm", "property": "infrared spectrum", "method": {"name": "r²SCAN+rVV10, from the harmonic vibrations at Γ and the Born charges, with the response to a field in r²SCAN", "program": "dft", "known_error": "In our tests of r²SCAN on 200 measured infrared and Raman lines of 41 crystals, half of the frequencies were within 1.6% and nine in ten within 7%, soft ones worst, but no intensity was compared with a measurement."}, "notes": ["By symmetry, the optical modes are 2Ag + 2B1g + 2B3g, seen in Raman spectra alone; and B1u + B2u + B3u, seen in infrared spectra alone.", "The lines are at their harmonic, transverse frequencies, and a negative one is imaginary. Stability away from Γ wasn't calculated. Intensities are areas, averaged over directions and for a mole of the formula as it's written. A relative one has the largest as 100, and is null where symmetry forbids the line. Brackets give the direction of the field that is absorbed. Only the main shares of the kinetic energy are given. A line with no motion named may still stretch bonds.", "The values leave out spin–orbit coupling.", "The remaining notes are on the crystal's structure and ground state.", "A real form can lie above another if it is made at high pressure or temperature. DFT can also misrank two forms, as r²SCAN puts rutile above anatase, and hcp Co above bcc."], "caution": "Some of these results are doubtful; see the notes after them.", "values": {"infrared_active_lines": 3, "strongest_line_cm-1": null}, "structure": {"cell": {"a": 4.249, "b": 11.787, "c": 4.224}, "sites": [["Sn", "4c", 0, 0.1252, 0.25], ["Se", "4c", 0, 0.3547, 0.25]], "relaxed_in": "r²SCAN+rVV10", "starting_structure": "a measured one from the Crystallography Open Database"}, "ground_state": {"method": "r²SCAN+rVV10", "program": "dft", "energy_above_hull_meV_per_atom": 20, "magnetic_order": "none"}, "notes_on_the_results": {"notes": ["In r²SCAN+rVV10 the gap is only 0.29 eV, under the 0.3 eV that we ask of an infrared spectrum. So the spectrum's numbers are only as calculated, and the instability is unsure too. None but the number of lines counts as a value.", "The mode at 66i cm⁻¹ would give the strongest line if its frequency were real. The second strongest line, at 49i cm⁻¹, is 94% as strong as the strongest, so a small error could make them change places.", "The Born charges, as means over directions and each element's atoms, are 4.91 for Sn and −4.91 for Se.", "An imaginary frequency means that in r²SCAN+rVV10 the crystal would distort along that vibration. Moving the atoms along the vibration at 66i cm⁻¹ would lower the space group to Cmc2_1.", "The remaining notes are on the crystal's structure and ground state.", "The crystal lies 20 meV per atom above another structure of this formula, one from the Materials Project in space group Pnma.", "In r²SCAN+rVV10, a gap as narrow as this crystal's is often half the real one, or less."]}, "run_times": {"this_property": ["r²SCAN+rVV10 finite-difference Γ-point phonons with their ground state (4 atoms, 420 k-points): 31 s on 16 vCPUs (AMD EPYC).", "r²SCAN DFPT permittivity and Born charges with their ground state (4 atoms, 420 k-points, 2,240-point k-mesh for the field's response in a reduced basis): 7.8 min on 16 vCPUs (AMD EPYC).", "Together these used 2.2 vCPU-hours."]}}